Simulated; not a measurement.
{"formula": "ZnSiAsP", "space_group": "Cc", "property": "point defect", "of": {"defect": "Dy on Zn's site"}, "method": {"name": "HSE06 supercell at one k-point, with the atoms held where r²SCAN left them after a search in PBEsol, and corrected for its size, with the 4f electrons of Dy held in the core, as many as Dy³⁺ has", "program": "VASP 6.6.1, with our DFT code for the band gap and the permittivities, and pydefect 0.10.1 for the correction", "known_error": "This sort of defect wasn't checked systematically, but donors' levels deeper than 0.1 eV were 0.3 eV from measured ones on average, and anion vacancies' 0.5 eV; any level at which the 4f shell of Dy gains or loses an electron is missing, and so is any charge that needs one."}, "notes": ["Charges from +1 to −1 were calculated, in a supercell of 48 atoms whose images lie 10.2 Å apart. There, at one mean-value k-point, away from Γ, VASP relaxed ten defect structures with PBEsol, and then, with r²SCAN, the best at each charge that the defect held. A relaxation stops, often at its first step in the second functional, once it is predicted to gain under 4 meV more in the first or 8 meV in the second, and that gain is counted. One that runs out of steps may have up to 50 meV left. The size correction (after Kumagai and Oba) uses a static permittivity of 11.8 to 12.0 by axis.", "The 4f electrons of Dy are held in the core, so any band edge, level or trapping that they would bring is left out.", "Only the nearest neighbours are listed, so longer bonds may be left out.", "A shallow level's depth isn't the hybrid's own, since the model takes its mass and permittivity from the study in r²SCAN.", "The remaining notes are on the crystal's structure and ground state.", "The gap in r²SCAN is typically 20 to 30% too narrow, by our tests."], "values": {"host_band_gap_eV": 1.81, "stable_charges": [1, 0], "transition_levels": [{"charges": "+1/0", "above_valence_band_eV": 1.77, "below_conduction_band_eV": 0.04, "kind": "shallow donor"}]}, "structure": {"cell": {"a": 7.771, "b": 7.766, "c": 6.576, "beta": 125.75}, "sites": [["Zn", "4a", 0, 0.1338, 0], ["Si", "4a", 0.0137, 0.3803, 0.4998], ["As", "4a", 0.1403, 0.1307, 0.7499], ["P", "4a", 0.1256, 0.3842, 0.2502]], "relaxed_in": "r²SCAN", "starting_structure": "a calculated one from the Open Quantum Materials Database"}, "ground_state": {"method": "r²SCAN", "program": "our DFT code", "energy_above_hull_meV_per_atom": 4, "magnetic_order": "none"}, "notes_on_the_results": {"notes": ["VASP then ran HSE06 on four of the defect's structures and on the perfect cell, with the atoms held. Those are the states that were stable in r²SCAN or might become so, and the hybrid hasn't tested any other charge. The valence-band top is the perfect cell's highest level, moved by r²SCAN's step from its k-point to the true top, and the gap of 1.8 eV is HSE06's by our DFT code.", "As the Fermi level rises through the gap, the defect's charge goes from +1 to 0. (+1/0) is shallow: no deeper state of its electron was found, and a hydrogen-like model with a calculated band mass of 0.37 free-electron masses binds it by roughly 0.035 eV. No negative state was found to be stable in the gap (though −1 misses by only 0.04 eV).", "Counting from the valence-band top, the study from r²SCAN's energies, in the same gap, has (+1/0) shallow, about 0.035 eV from the conduction-band bottom by a hydrogen-like model; (0/−1) at 1.80 eV.", "At a charge of +1, it has 2 P at 2.65 Å and 2 As at 2.71 Å, where Zn had 2 P at 2.36 Å and 2 As at 2.45 Å."]}, "run_times": {"this_property": ["Our DFT code, r²SCAN single point (8 atoms, 60 k-points): 10 s on 4 vCPUs (AMD EPYC).", "Our DFT code, HSE06 single point with band energies (8 atoms, 100 k-points, bands at 3 k-points): 83 s on 16 vCPUs (AMD EPYC).", "Our DFT code, r²SCAN single point with band energies (8 atoms, 128 k-points, bands at 4 k-points): 17 s on 4 vCPUs (AMD EPYC).", "Our DFT code, r²SCAN DFPT Γ-point phonons, permittivity and Born charges with their ground state (8 atoms, 128 k-points, 432-point k-mesh for the density and further k-points of its own for the field's response): 75 s on 16 vCPUs (AMD EPYC).", "pydefect, finite-size charge corrections, 11 runs: 2 to 3 s each on 4 vCPUs (AMD EPYC), summing to 25 s.", "Its runs, timed or not, include those on the perfect crystal, and the semilocal search for the defect's structures."]}}